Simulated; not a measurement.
{"material": "amorphous In₃₃Zn₂₉Ga₂₅Sn₁₃ oxide", "family": "amorphous oxide semiconductors", "design": {"base": "In", "second": "Zn", "second_percent": 29, "third": "Ga", "third_percent": 25, "fourth": "Sn", "fourth_percent": 13}, "nominal_atomic_percent": {"Ga": 10.33, "In": 13.64, "O": 58.68, "Sn": 5.37, "Zn": 11.98}, "method": "One cell of this glass, which learned potentials quenched from the melt and DFT then relaxed. One cell's values scatter about the glass's. Springs kept the hot anions from pairing. So fast a quench leaves more disorder than a real glass has, and the composition may really crystallise or unmix. VASP then calculated the cells in r²SCAN+rVV10 at one k-point, without spin. A cell counts as relaxed if no force is over 0.15 eV/Å. A learned potential proposes how the ions follow a strain or a field, and directions in which it slides are pinned. That can leave one cell's modulus a fifth too high. The moduli are Voigt's averages, an upper bound. Neighbours are counted within 1.32 times the cation's usual distance to its three nearest anions, and their means are over the cations. The mean bond length averages each kind of bond's median. The formation energy is from the elements' crystals and molecules, whose runs had their own cutoff and k-meshes, with no correction. The electrons' responses are plain r²SCAN's. ε∞ is from our DFT code, by perturbation theory on a 3×3×3 mesh, with the cells as VASP had relaxed them. The ions' part of κ is VASP's, with Born charges from a finite field at one k-point. The spectrum is VASP's, of independent electrons on a 3×3×3 mesh, with the empty bands raised by HSE06's shift. Tauc's line is fitted where α is 30,000 to 200,000 per cm, and no gap is given where it ends well below the cells' lowest transitions. The index is at 633 nm, from our DFT code's ε∞, with that spectrum's dispersion.", "check_against_measurements": {"summary": "Against measurements on dense films and bulk glasses of oxides and oxynitrides, this method's mean error, and its root-mean-square error in a change, were: density 1% low and 5% (45 cases); Young's modulus 18% low and 21% (29 cases); index 1% high and 3% (34 cases); dielectric constant κ 3% low and 37% (76 cases); Tauc gap 13% low and 23% (31 cases, and 1 with no value). Over amorphous materials of all sorts, they were 1% high and 2% for 50 bond lengths, and 1% high and 13% for 53 coordination numbers. No formation energy or thermal conductivity was compared. Those cases had ε∞ from VASP's finite field at one k-point, so the index and κ with our DFT code's ε∞ haven't been compared with measurements.", "properties": {"density": {"bar": "met", "least_change_taken_as_resolved": "12%"}, "Young's modulus": {"bar": "missed, with an error in a change of 21% (23% among films), against a bar of 11% and 64% for predicting no change", "least_change_taken_as_resolved": "26%"}, "refractive index": {"bar": "missed, with an error in a change of 4.1% among films, against a bar of 3.5% and 19% for predicting no change", "least_change_taken_as_resolved": "7%"}, "dielectric constant κ": {"bar": "missed, with an error in a change of 37% (45% among films), against a bar of 15% and 90% for predicting no change", "least_change_taken_as_resolved": "57%"}, "mean bond length": {"bar": "missed, with an error in a change of 2.7% among films, against a bar of 2% and 22% for predicting no change", "least_change_taken_as_resolved": "4%"}, "mean coordination number": {"bar": "missed, with an error in a change of 13% (15% among films), against a bar of 10% and 69% for predicting no change", "least_change_taken_as_resolved": "17%"}}}, "atoms_in_the_cell": {"Ga": 10, "In": 14, "O": 58, "Sn": 5, "Zn": 12}, "density_g_per_cm3": 6.357, "youngs_modulus_gpa": 117.385, "mean_coordination": 5.049, "mean_bond_length_angstrom": 2.048, "formation_energy_ev_per_atom": -1.781, "static_dielectric_constant": 17.562, "refractive_index": 2.141, "bulk_modulus_gpa": 121.094, "shear_modulus_gpa": 43.852, "electronic_dielectric_constant": 4.344, "hse06_gap_between_levels_at_gamma_ev": 2.444, "failures": [], "structure_from_the_learned_potential": {"cubic_cell_side_angstrom": 10.65, "positions_angstrom": {"Ga": [[3.681, 8.846, 0.347], [1.521, 8.96, 8.74], [8.632, 1.858, 5.475], [6.356, 1.906, 8.015], [8.478, 0.124, 8.069], [6.384, 1.808, 3.18], [2.55, 5.499, 5.391], [4.884, 9.973, 4.681], [8.856, 5.577, 0.396], [3.068, 0.437, 2.429]], "In": [[2.762, 7.814, 3.571], [1.147, 5.031, 8.657], [10.621, 7.098, 5.596], [1.092, 10.528, 6.004], [7.13, 7.343, 6.337], [3.537, 4.057, 2.874], [8.892, 2.23, 0.368], [5.768, 6.699, 1.787], [4.062, 10.556, 7.859], [0.163, 10.547, 3.254], [7.495, 4.629, 3.732], [3.947, 6.975, 7.859], [3.338, 1.902, 5.381], [5.751, 0.768, 0.025]], "O": [[8.187, 7.289, 10.364], [3.44, 10.269, 5.943], [6.023, 7.19, 8.174], [0.446, 8.042, 7.543], [9.782, 8.854, 2.438], [10.331, 5.993, 9.724], [2.467, 7.732, 1.217], [4.563, 4.938, 7.859], [6.132, 9.105, 5.654], [7.814, 2.611, 4.04], [1.975, 0.104, 8.291], [5.607, 3.596, 2.943], [7.369, 5.279, 1.698], [10.306, 3.524, 8.579], [4.869, 1.144, 4.106], [6.859, 3.495, 7.159], [10.121, 6.436, 1.68], [7.118, 0.014, 3.407], [6.52, 5.692, 5.206], [10.247, 0.402, 7.642], [3.381, 7.054, 5.856], [5.906, 0.067, 8.656], [4.066, 6.177, 2.921], [7.54, 0.836, 6.578], [9.373, 3.37, 6.14], [4.502, 1.955, 7.203], [3.955, 9.435, 3.176], [1.985, 0.829, 4.056], [7.188, 7.963, 2.65], [3.966, 10.613, 0.687], [8.776, 8.072, 5.172], [7.274, 9.986, 0.146], [9.411, 0.574, 1.597], [1.954, 4.635, 1.378], [3.369, 8.8, 9.018], [8.859, 6.214, 7.305], [3.218, 2.225, 1.834], [2.196, 3.195, 9.213], [1.535, 10.218, 1.729], [7.78, 4.589, 9.665], [4.921, 5.23, 0.275], [0.4, 1.699, 10.412], [2.512, 6.396, 9.258], [1.419, 6.259, 4.021], [9.681, 3.937, 1.217], [5.248, 7.977, 0.244], [1.477, 2.055, 6.491], [8.106, 1.626, 9.117], [1.236, 3.584, 3.797], [1.007, 8.863, 4.717], [0.194, 8.894, 10.042], [3.671, 4.035, 5.114], [9.723, 0.422, 4.943], [1.074, 5.253, 6.513], [6.898, 1.992, 1.316], [8.216, 8.964, 8.112], [5.494, 2.615, 9.679], [9.458, 5.474, 4.051]], "Sn": [[9.49, 7.573, 8.846], [0.277, 4.872, 2.639], [8.598, 4.239, 7.822], [0.789, 1.839, 8.425], [7.995, 9.67, 1.915]], "Zn": [[3.075, 5.961, 0.439], [0.499, 3.528, 5.539], [6.707, 8.461, 9.63], [6.002, 5.418, 9.253], [1.897, 2.79, 0.556], [7.899, 9.87, 5.084], [0.217, 10.57, 0.378], [5.407, 4.484, 6.171], [4.003, 3.285, 8.664], [8.889, 7.22, 3.232], [0.516, 7.939, 1.152], [6.053, 3.761, 0.894]]}}, "structure_relaxed_by_dft": {"cubic_cell_side_angstrom": 10.639, "positions_angstrom": {"Ga": [[3.671, 8.825, 0.322], [1.525, 8.958, 8.723], [8.622, 1.864, 5.469], [6.362, 1.906, 8.013], [8.479, 0.12, 8.06], [6.374, 1.815, 3.181], [2.562, 5.492, 5.39], [4.887, 9.975, 4.682], [8.851, 5.583, 0.402], [3.041, 0.421, 2.411]], "In": [[2.77, 7.804, 3.581], [1.151, 5.018, 8.656], [10.609, 7.077, 5.583], [1.085, 10.502, 5.99], [7.125, 7.339, 6.336], [3.539, 4.058, 2.864], [8.884, 2.236, 0.375], [5.757, 6.685, 1.784], [4.062, 10.555, 7.852], [0.144, 10.529, 3.246], [7.499, 4.634, 3.732], [3.943, 6.973, 7.839], [3.319, 1.9, 5.377], [5.733, 0.772, 0.029]], "O": [[8.189, 7.303, 10.364], [3.415, 10.254, 5.944], [6.016, 7.174, 8.164], [0.446, 8.045, 7.517], [9.754, 8.844, 2.44], [10.315, 5.977, 9.708], [2.472, 7.717, 1.226], [4.539, 4.938, 7.838], [6.129, 9.101, 5.669], [7.83, 2.614, 4.016], [1.991, 0.124, 8.329], [5.605, 3.606, 2.947], [7.364, 5.272, 1.697], [10.296, 3.515, 8.577], [4.875, 1.162, 4.141], [6.854, 3.507, 7.16], [10.121, 6.437, 1.683], [7.085, 0.004, 3.403], [6.519, 5.69, 5.208], [10.254, 0.385, 7.636], [3.382, 7.07, 5.832], [5.904, 0.062, 8.654], [4.069, 6.172, 2.934], [7.526, 0.845, 6.577], [9.364, 3.375, 6.14], [4.504, 1.955, 7.194], [3.953, 9.436, 3.169], [1.963, 0.822, 4.044], [7.172, 7.948, 2.643], [3.941, 10.601, 0.658], [8.77, 8.057, 5.17], [7.271, 9.99, 0.129], [9.39, 0.581, 1.607], [1.957, 4.624, 1.375], [3.382, 8.784, 8.984], [8.847, 6.213, 7.308], [3.226, 2.214, 1.835], [2.199, 3.184, 9.215], [1.51, 10.179, 1.713], [7.769, 4.581, 9.668], [4.912, 5.22, 0.274], [0.385, 1.698, 10.405], [2.5, 6.405, 9.239], [1.431, 6.23, 4.008], [9.672, 3.935, 1.233], [5.25, 7.965, 0.24], [1.473, 2.056, 6.488], [8.113, 1.636, 9.107], [1.229, 3.553, 3.776], [1.01, 8.834, 4.694], [0.192, 8.874, 10.03], [3.668, 4.019, 5.102], [9.708, 0.416, 4.947], [1.074, 5.257, 6.511], [6.889, 1.989, 1.314], [8.203, 8.945, 8.092], [5.495, 2.62, 9.674], [9.462, 5.472, 4.068]], "Sn": [[9.49, 7.572, 8.839], [0.282, 4.869, 2.638], [8.594, 4.242, 7.824], [0.795, 1.837, 8.42], [7.968, 9.656, 1.905]], "Zn": [[3.066, 5.95, 0.424], [0.501, 3.525, 5.525], [6.698, 8.457, 9.604], [5.99, 5.405, 9.24], [1.892, 2.778, 0.56], [7.903, 9.859, 5.08], [0.187, 10.556, 0.363], [5.396, 4.465, 6.153], [3.999, 3.279, 8.649], [8.879, 7.215, 3.231], [0.526, 7.949, 1.169], [6.054, 3.756, 0.886]]}}, "run_times": ["r²SCAN response to a field in our DFT code, 4 runs (99 to 102 atoms): 27 to 33 s each on one H100."]}